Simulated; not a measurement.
{"formula": "KPb2UCl8", "space_group": "P2/m", "property": "effective masses", "method": {"name": "r²SCAN+U without spin–orbit coupling or phonons, as the bare bands' conductivity masses, averaged over each edge's carriers at 300 K", "program": "The DFT code and BoltzTraP2 26.3.1"}, "notes": ["A carrier's mass is the harmonic mean over directions.", "The distance to the next band is the least at one k-point, among the states within 0.1 eV of the edge.", "A density-of-states mass is that of one band with both spins which would hold as many carriers.", "The moments are held in their order, which a real crystal may have lost at 300 K. Another order, even of nearly the same energy, can halve or double a heavy mass.", "Values are capped at 50 mₑ. A heavier mass is only rough, and the interpolation's noise can make it far too light.", "These masses can depend strongly on the U, and with the same U two codes differed by a quarter in one of our tests. Real carriers in such a crystal may hop as small polarons, which are left out.", "In reality an actinide's 5f bands are much changed by spin–orbit coupling and by correlation, which are left out, so the figures for any edge that is made of them are only a rough guide.", "Coordinates of k are in the reciprocal axes of the conventional cell.", "The remaining notes are on the crystal's structure and ground state.", "The ground state's moments on uranium are the spins alone, without the orbital moments that spin–orbit coupling brings. The real moments on uranium, and their order, may be quite different, or they may vanish.", "Without spin–orbit coupling, the gap in r²SCAN+U of a compound of Pb, Bi or Po can be far wider than the real one, as it is in PbTe and Bi₂Te₃.", "With spin–orbit coupling a gap in r²SCAN+U is usually too narrow, so it needn't be nearer the real one than the gap without.", "r²SCAN+U can choose the wrong magnetic order, or give one to a crystal that really has none."], "caution": "Some of these results are doubtful; see the notes after them.", "structure": {"cell": {"a": 6.587, "b": 8.924, "c": 6.802, "beta": 90.54}, "sites": [["K", "1a", 0, 0, 0], ["Pb", "2l", 0.5, 0.2442, 0.5], ["U", "1b", 0, 0.5, 0], ["Cl", "2m", 0.2708, 0, 0.6365], ["Cl", "2n", 0.2463, 0.5, 0.667], ["Cl", "4o", 0.2414, 0.2736, 0.1539]], "relaxed_in": "r²SCAN+U (U = 1 eV on uranium)", "starting_structure": "a calculated one from the Alexandria database"}, "values": {"electron_mass_mₑ": 0.86, "electron_masses_by_direction_mₑ": {"along b": 0.39, "at 15° from c": 1.3, "at 15° from the normal to the bc plane": 5.8}, "electron_density_of_states_mass_mₑ": 1.1, "effective_density_of_conduction_states_at_300_K_per_cm3": 3e+19, "conduction_bottom_at": "zone-boundary point k = (0.5, 0, 0)", "distance_to_the_next_conduction_band_of_its_spin_eV": 0.43, "distance_to_the_conduction_bottom_of_the_other_spin_eV": 0.02, "hole_mass_mₑ": "over 50", "hole_masses_by_direction_mₑ": {"at 8° from [101]": 30, "at 6° from [10−1]": "over 50", "along b": "over 50"}, "hole_density_of_states_mass_mₑ": 20, "effective_density_of_valence_states_at_300_K_per_cm3": 2.2e+21, "valence_top_at": "Γ", "distance_to_the_next_valence_band_of_its_spin_eV": 0.0, "distance_to_the_valence_top_of_the_other_spin_eV": 2.35}, "ground_state": {"method": "r²SCAN+U", "program": "dft", "energy_above_hull_meV_per_atom": 56, "magnetic_order": "ferromagnetic", "kind_of_order_is_decided_in_this_method": false}, "notes_on_the_results": {"notes": ["Spin–orbit coupling, which is left out, takes much of r²SCAN+U's gap, so the real masses may be far from these, and even several times lighter.", "The valence band comes within 0.02 eV of its top at the zone-boundary point k = (0.5, 0, 0) too.", "Holes, whose edge lies at Γ: 29.8 mₑ at 8° from [101], 120 at 6° from [10−1] and 760 along b, with a harmonic mean of 69. Their band comes within 0.02 eV of that edge at the zone-boundary point k = (0.5, 0, 0), where the gap counts as direct. Their density-of-states mass, that of one band with both spins which would hold as many carriers as all their valleys do, is 20.0 mₑ. At the edge's own wavevector, the next band of its spin lies 0.03 eV lower. Among the states within 0.1 eV of the edge, that vertical distance falls to zero. The other spin's edge lies about 2.35 eV lower.", "HSE06 puts a band edge in another valley, so the masses may differ from these.", "The interpolation failed our checks on a uniform k-mesh of 144 points, so these masses are from one of 392, with any finer points near the band edges.", "The remaining notes are on the crystal's structure and ground state.", "The magnetic order is undecided, since the lowest states are too close to rank with confidence."], "on_the_method": {"known_error": "We have no test on magnets or on bands as narrow as its holes', whose masses depend strongly on the functional and the U, and whose real carriers often hop as small polarons."}}, "run_times": {"this_property": ["r²SCAN+U single point with band energies, 11 runs (12 atoms, 96 k-points, spin-polarised): from 55 s (bands at 320 k-points) to 4.2 min (bands at 742 k-points) on 16 vCPUs, summing to 24 min.", "BoltzTraP2, band interpolation and Boltzmann transport (12 atoms, 5 bands, 483 irreducible k-points): 4 s on 4 vCPUs (Intel Xeon).", "BoltzTraP2, band interpolation and Boltzmann transport (12 atoms, 5 bands, 2,296 irreducible k-points): 1.9 min on 32 vCPUs (Intel Xeon).", "Together these used 7.3 vCPU-hours."]}}